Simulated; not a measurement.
{"formula": "CsBeP", "space_group": "C2/m", "property": "spin–orbit splittings at the band edges", "method": {"name": "r²SCAN with spin–orbit coupling", "program": "dft", "known_error": "In our tests on 11 semiconductors with no atom heavier than tellurium, r²SCAN's split-off energies were typically 5% under the measured ones (in Carrier and Wei, arXiv:cond-mat/0403409), while its gaps are usually too narrow, and its spin splittings have had only one test against measurement (Sakano et al., arXiv:1205.3005)."}, "notes": ["The bands, and so the gap, were made self-consistent with spin–orbit coupling, with no atom moved.", "The crystal has an inversion, which with time reversal keeps every level twofold, so no band's spins are split.", "Coordinates of k are in the reciprocal axes of the conventional cell.", "The remaining notes are on the crystal's structure and ground state.", "The gap in r²SCAN+rVV10 is typically 20 to 30% too narrow, by our tests."], "structure": {"cell": {"a": 13.701, "b": 3.756, "c": 6.509, "beta": 107.32}, "sites": [["Cs", "4i", 0.0899, 0, 0.3121], ["Be", "4i", 0.215, 0, 0.9223], ["P", "4i", 0.3541, 0, 0.1854]], "relaxed_in": "r²SCAN+rVV10", "starting_structure": "a calculated one from the Open Quantum Materials Database"}, "values": {"r²SCAN_gap_without_the_coupling_eV": 2.09, "r²SCAN_gap_with_the_coupling_eV": 2.09, "valence_top_at": "Γ", "conduction_bottom_at": "near k = (0.29, 0.49, 0.18)", "valence_spin_splitting_meV": 0, "valence_spin_splitting_coefficient_α_eV_Å": 0, "conduction_spin_splitting_meV": 0, "conduction_spin_splitting_coefficient_α_eV_Å": 0}, "ground_state": {"method": "r²SCAN+rVV10", "program": "dft", "energy_above_hull_meV_per_atom": 0, "magnetic_order": "none"}, "notes_on_the_results": {"notes": ["Without the coupling, neither edge is a threefold level that lies clear of the other bands, so no split-off energy is given."]}, "run_times": {"this_property": ["r²SCAN single point, 2 runs (6 atoms): 4 s (72 k-points) and 7 s (240 k-points) on 4 vCPUs (Intel Xeon).", "r²SCAN single point with band energies, 3 runs (6 atoms, 72 k-points): from 5 s (bands at 54 k-points) to 7 s (bands at 113 k-points) on 4 vCPUs (Intel Xeon), summing to 17 s.", "r²SCAN+SOC single point with band energies (6 atoms, 72 k-points, with a search for the band edges over many further k-points): 11 s on 16 vCPUs (Intel Xeon).", "Together these used 4.8 vCPU-minutes."]}}